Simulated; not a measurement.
{"formula": "Ag3BS4", "space_group": "Pmn2_1", "property": "Bader charges", "method": {"name": "r²SCAN, with Bader's analysis of the density", "program": "our DFT code", "known_error": "In our tests on over 100 crystals, our DFT code's and VASP's mean charges of an element differed by 0.01 e in the median, and by about 0.3 e at most, in perchlorates, where our DFT code's match a calculation with all the electrons."}, "notes": ["A Bader charge is not an oxidation state: in a salt it's usually smaller, and in an alloy it also counts how the atoms share the space.", "Our own script averages the atoms' charges, and gives any maximum of the density on a bond between two like atoms of a non-metal or metalloid to those atoms.", "Electrons between the atoms, as in an electride, count as an atom's unless the density has a maximum there."], "values": {"mean_charges_e": {"Ag": 0.49, "B": 1.67, "S": -0.78}, "mean_basin_volumes_Å3": {"Ag": 19.6, "B": 3.5, "S": 22.8}}, "structure": {"cell": {"a": 7.259, "b": 6.375, "c": 6.624}, "sites": [["Ag", "2a", 0, 0.0987, 0], ["Ag", "4b", 0.2292, 0.6881, 0.0064], ["B", "2a", 0, 0.8204, 0.4665], ["S", "2a", 0, 0.1046, 0.3738], ["S", "2a", 0, 0.8059, 0.7534], ["S", "4b", 0.2214, 0.684, 0.3771]], "relaxed_in": "r²SCAN", "starting_structure": "a calculated one from the Alexandria database"}, "ground_state": {"method": "r²SCAN", "program": "our DFT code", "energy_above_hull_meV_per_atom": 96, "magnetic_order": "none"}, "run_times": {"this_property": ["Our DFT code, r²SCAN single point with Bader charges (16 atoms, 300 k-points): 27 s on 16 vCPUs (AMD EPYC)."]}}